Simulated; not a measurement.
{"formula": "FePd7Cu4", "space_group": "P-3m1", "property": "magnetocrystalline anisotropy and orbital moments", "method": {"name": "r²SCAN with spin–orbit coupling, in the projected form, by second variation, summed by tetrahedra", "program": "dft", "known_error": "On 20 ferromagnetic metals in our tests, given their measured structures and orders, it had the measured easy direction for 16 and the anisotropy constant within a factor of two for 10, but another order can reverse its sign. r²SCAN has no unique form for spins that can tilt. On 60 random magnets with small cells, in the DFT code but with smearing, older PAW data and coarser k-meshes, the spin–orbit part in its multicollinear form, which we trust less, differed from the projected form's by a median of 21%, and had the other sign for 6. In the projected form, second variation came within 10% of self-consistent runs for 56 of the 58 of those that had both."}, "notes": ["These values belong to the calculated collinear order, which may well not be the real one, and another order would have others.", "The anisotropy is for 0 K, and includes the dipolar energy. We haven't tested the orbital moments against measurements.", "An element's sites are numbered as they come in the structure.", "The remaining notes are on the crystal's structure and ground state.", "r²SCAN puts the magnetic metals Cr, Fe and Co too low in energy beside many of their compounds, so one that has been made can seem unstable, most of all where that element is among its competing phases.", "r²SCAN can give a metal moments that are too large, or that the real one lacks, and can choose the wrong order."], "caution": "The crystal's structure or ground state is in some doubt; see the notes after the results.", "values": {"anisotropy_constant_MJ_per_m3": -0.33, "anisotropy_energy_meV_per_magnetic_atom": -0.34, "easy_plane_at_right_angles_to": "c", "direction_is_clear_of_the_k_point_error": true, "orbital_moments_μB": {"spins along c": {"Fe": 0.048, "Pd2": 0.017, "Pd3": 0.029, "Pd4": 0.004, "Cu2": 0.002}, "spins along a": {"Fe": 0.057, "Pd2": 0.022, "Pd3": 0.027, "Pd4": -0.001, "Cu2": 0.003}}}, "structure": {"cell": {"a": 4.261, "c": 10.454}, "sites": [["Fe", "1a", 0, 0, 0], ["Pd", "1b", 0, 0, 0.5], ["Pd", "2c", 0, 0, 0.2377], ["Pd", "2d", "1/3", "2/3", 0.0791], ["Pd", "2d", "1/3", "2/3", 0.3464], ["Cu", "2d", "1/3", "2/3", 0.591], ["Cu", "2d", "1/3", "2/3", 0.8282]], "relaxed_in": "r²SCAN", "starting_structure": "a calculated one from the Alexandria database"}, "ground_state": {"method": "r²SCAN", "program": "dft", "energy_above_hull_meV_per_atom": 48, "magnetic_order": "antiferromagnetic", "kind_of_order_is_decided_in_this_method": false}, "notes_on_the_results": {"notes": ["In the calculated order, spins are parallel out to 8.52 Å, and opposed in all of the Fe–Fe pairs at 10.45 Å and in none at 11.27 Å. The real crystal's pattern can be another.", "Spin–orbit coupling is added to the collinear state by second variation. In r²SCAN the spin moments within atomic spheres are Fe ±3.50, Pd2 ±0.17, Pd3 ±0.24, Cu2 ±0.03 μB.", "The spins lie in the plane at right angles to c. Along c they cost 0.343 meV per magnetic atom more, so K = −0.334 MJ/m³, to within about 0.021 from the k-points and how they are summed.", "In meV per magnetic atom, the energy along a less that along c is made of −0.272 from spin–orbit coupling in second variation with smearing, +0.022 from removing the smearing and −0.093 from the dipolar fields between the atoms (without a sample's shape). Half the change in each element's spin–orbit energy is Fe −0.335, Pd +0.116, Cu −0.078. That splits what two elements cause together equally between them, and would add up to the first part if second order were exact.", "Orbital moments are means over a site's atoms, projected on orthogonalised (Löwdin) atomic orbitals, in second variation, and positive where parallel to the atom's spin.", "The dipolar part is summed over the spin density of the run without spin–orbit coupling. It leaves out each atom's field on itself, taking an atom to be all the points that lie nearest to it. With touching spheres as the atoms, it would be −0.094 meV per magnetic atom, in place of −0.093.", "In its projected form, r²SCAN sees the spin density only along the direction that is being tested, so a tilt of the spins away from that direction has no exchange field.", "The finest k-mesh has 1,152 points. The directions' energies are summed on it by tetrahedra, which have no smearing but converge more slowly with the k-mesh. The density, the spin and orbital moments and the elements' shares have a Gaussian smearing of 0.1 eV. The PAW data and the cutoff, of 561 eV, are the defaults of the DFT code.", "The remaining notes are on the crystal's structure and ground state.", "The magnetic order is undecided, since the lowest states are too close to rank with confidence."]}, "run_times": {"this_property": ["r²SCAN single point (24 atoms, 144 k-points, spin-polarised): 41 s on 8 vCPUs (Intel Xeon).", "NumPy and SciPy, dipolar sum over the spin density: 14 s on 8 vCPUs (Intel Xeon).", "r²SCAN single point with force-theorem magnetic anisotropy, continued from the converged state (24 atoms, 144 k-points, 1,152-point k-mesh for the non-self-consistent bands, spin-polarised): 7.3 min on 8 vCPUs (Intel Xeon).", "Together these used 65 vCPU-minutes."]}}